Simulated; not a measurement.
{"formula": "MgSiO3", "space_group": "R-3", "property": "point defect", "of": {"defect": "interstitial Mg"}, "method": {"name": "r²SCAN supercell at one k-point, searched from several starting structures in PBEsol, corrected for its size, and set against HSE06's band edges", "program": "VASP 6.6.1, with our DFT code for the band edges and the permittivity, and pydefect 0.10.1 for the correction"}, "notes": ["Charges from +2 to 0 were calculated, in a supercell of 80 atoms whose images lie 9.5 Å apart. There, at one mean-value k-point, away from Γ, VASP relaxed six defect structures with PBEsol, and then, with r²SCAN, the best at each charge that the defect held. A relaxation stops, often at its first step in the second functional, once it is predicted to gain under 4 meV more in the first or 8 meV in the second, and that gain is counted. One that runs out of steps may have up to 50 meV left. The size correction (after Kumagai and Oba) uses a static permittivity of 9.2 to 9.3 by axis.", "Only its likeliest places were calculated, so a lower one may have been missed. Only the nearest neighbours are listed, so longer bonds may be left out. HSE06 often makes so wide a gap too narrow, by a few tenths of an eV or, in the widest, by over 2 eV, so levels may lie further from one edge or both than is given, and one just inside the true gap may be missed. The edges' error also passes into the formation energies of charged states, and of those with a shallow or localised carrier.", "The remaining notes are on the crystal's structure and ground state.", "The gap in r²SCAN is typically 20 to 30% too narrow, by our tests."], "caution": "Some of these results are doubtful; see the notes after them.", "values": {"host_band_gap_eV": 8.13, "stable_charges": [2, 1], "further_charges_may_be_stable": true, "transition_levels": [{"charges": "+2/+1", "above_valence_band_eV": null, "below_conduction_band_eV": null}], "formation_energy_with_fermi_level_at_valence_band_top_eV": {"+2": -5.33, "+1": null}, "formation_energy_with_fermi_level_in_mid_gap_eV": 2.8, "growth_for_these_energies": {"favours_the_defect": "most", "chemical_potentials_from_elements_at_0_K_eV": {"Mg": -1.71}, "in_equilibrium_with": ["the phases into which the crystal would decompose, in its place", "elemental Si", "solid SiO₂ from the Materials Project", "solid Mg₂SiO₄ from the Materials Project"]}, "opposite_growth": {"chemical_potentials_from_elements_at_0_K_eV": {"Mg": -5.14}, "in_equilibrium_with": ["the phases into which the crystal would decompose, in its place", "O₂ gas at 1000 K and 1 bar", "solid SiO₂ from the Materials Project", "solid Mg₂SiO₄ from the Materials Project"], "adds_to_formation_energy_eV": 3.43}, "unpaired_electrons": {"+2": 0, "+1": 1}}, "structure": {"cell": {"a": 4.731, "c": 13.562}, "sites": [["Mg", "6c", 0, 0, 0.1404], ["Si", "6c", 0, 0, 0.3422], ["O", "18f", 0.0113, 0.3807, 0.9264]], "relaxed_in": "r²SCAN", "starting_structure": "a calculated one from the Materials Project"}, "ground_state": {"method": "r²SCAN", "program": "our DFT code", "energy_above_hull_meV_per_atom": 109, "magnetic_order": "none"}, "notes_on_the_results": {"notes": ["Aligned by the mean electrostatic potential, HSE06's valence-band top lies 0.89 eV below r²SCAN's, and its conduction-band bottom 0.16 eV above r²SCAN's, whose gap is 7.09 eV with the supercell's settings. Unless it is said below, a deep level stays put while those edges move, so its depth changes by that edge's shift.", "It isn't known whether the defect can turn negative.", "At a charge of +2, it has 6 O at 1.97 Å and 2 Si at 2.38 Å. At a charge of +1 the defect has the localised electron. 40% of its orbital is on one Si, with 41% in all on three O nearby. The Si's 6 bonds to O, of 1.74 to 1.85 Å, change by between −0.04 and +0.39 Å. The Si moves 0.20 Å relative to those neighbours.", "These energies put the crystal 102 meV per atom above its competing phases of other formulas, so it is taken as level with them, which narrows the chemical potentials' range or fixes them. From its element at 0 K, whatever else that would form, it costs 1.71 eV less.", "The following capture's numbers are only for information, and aren't settled, since the energy of one of its two charges isn't. At a charge of +1 the defect can capture a hole from the valence-band top, which frees 5.93 eV. The atoms then move, by 2.9 amu^½ Å in mass-weighted distance, and give 2.89 eV to phonons, so the emission peaks at 3.04 eV. Of that relaxation, 0.47 eV is the correction for the cell's size, mostly for the ions' polarisation beyond it. The motion and its forces are only those within the cell. By the forces that set off that motion, the phonons' mean energy is 62 meV, and so the Huang–Rhys factor is 47. That makes the band 0.99 eV wide at half its height in the cold, and 1.09 eV at 300 K. The two states' parabolas cross 0.80 eV up, which is the classical barrier to capture without light. Any error in HSE06's gap passes into these energies.", "These further numbers aren't settled. A state at a charge of 0 isn't counted, since this method can't put a further, loosely held electron on the same footing as the trapped first one. If it is counted, then by r²SCAN's own states, at +2, +1 and 0, without the trapped one, (+1/0) lies 0.32 eV inside the conduction band. A carrier in a wide orbital is counted from its band edge there, and moves with it from r²SCAN to HSE06. The energy of so spread an electron depends on the cell. At its one k-point, the perfect crystal's lowest empty level lies 0.75 eV above the conduction-band bottom.", "At a charge of +1 the electron is loosely trapped. In our tests such ones came out up to 1.1 eV deeper than in HSE06, so that charge's energy and levels aren't settled. Whether a charge more negative than +1 is stable isn't known, since that turns on an energy that this method can't give.", "These numbers aren't settled, and are only for information. With the Fermi level at the valence-band top, the formation energy came out at 0.59 eV at a charge of +1 and 8.66 eV or less at 0. A bound isn't a run's energy, but that of the next charge with a weakly bound carrier added. A localised carrier's energy is from an orbital of the distorted cell without it, and moves with its band edge from r²SCAN to HSE06. Counted from the valence-band top, the runs put the level (+2/+1) at 5.92 eV.", "O₂ is taken as no richer than at 1000 K and 1 bar, and all else is at 0 K. With the Fermi level less than 2.67 eV above the valence-band top its energy is below zero, so it would form until it had pushed the Fermi level back. No growth is in equilibrium with so unstable a crystal. Its own atoms' chemical potentials are on average 0.10 eV higher than those that are used, and one element's may be many times that, which would shift the formation energies, but not the levels.", "The remaining notes are on the crystal's structure and ground state.", "The crystal lies 109 meV per atom above another structure of this formula, a measured one (COD 1548551) in space group P2_1/c."], "on_the_method": {"known_error": "This sort of defect wasn't checked systematically, but donors' levels deeper than 0.1 eV were 0.4 eV from measured ones on average, and anion vacancies' 0.6 eV; formation energies were 0.5 eV off for Schottky and Frenkel pairs, nearly all in halides, and a like calculation of neutral oxygen vacancies was 0.8 eV off."}}, "run_times": {"this_property": ["Our DFT code, r²SCAN single point (10 atoms, 100 k-points): 5 s on 4 vCPUs (AMD EPYC).", "Our DFT code, HSE06 single point with band energies (10 atoms, 4×4×4 k-mesh, bands at 1 k-point): 11 s on 16 vCPUs (AMD EPYC).", "Our DFT code, r²SCAN single point with band energies (10 atoms, 6×6×6 k-mesh, bands at 4 k-points): 7 s on 4 vCPUs (AMD EPYC).", "Our DFT code, r²SCAN DFPT Γ-point phonons, permittivity and Born charges with their ground state (10 atoms, 100 k-points, further k-points of its own for the field's response): 11 s on 16 vCPUs (AMD EPYC).", "pydefect, finite-size charge corrections, 11 runs: 2 to 4 s each on 4 vCPUs (AMD EPYC), summing to 25 s.", "Its runs, timed or not, include those on the perfect crystal, and any on an element, but not those behind its hull of competing phases."]}}